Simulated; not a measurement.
{"subject": "A step of wet etching: the Zr–O bond of Zr(OH)₃–OZr(OH)₃, attacked in water by H₃O⁺ (hydrolysis), with 6 further water molecules", "context": "The cluster is a free molecule that stands for one site of ZrO₂, with no lattice to hold it. A metal starts with at most four neighbours here, fewer than it has in many solids, and so may react far more easily than its film. Its levels include its uptake of water, which is taken to be fast, so they aren't like for like with a nonmetal's. It can take up only the case's own few waters, which it shares with any second metal, so it may still have too few. The etchant is met in acid baths. Clusters and etchants are crossed systematically, so this needn't be a workable etch, and one step's rate isn't a film's etch rate.", "cluster_smiles": "[OH][Zr]([OH])([OH])[O:2][Zr:1]([OH])([OH])[OH]", "etchant_smiles": "[OH3+:3]", "numbered_atoms": "1 is the centre, 2 leaves it, and 3 or an atom like it attacks. Protons on N, O, S and halogens are free to move, so the names are of the starting forms.", "total_charge": 1, "method": {"search": "A learned potential (OrbMol-v2), with a correction for the solvent that we fitted to DFT, searched at random for the complexes, intermediates and saddles, with protons passing directly or by way of the other molecules. It kept only paths on which the named etchant breaks the named bond, though a water may bind the centre too, and which leave the cluster's other bonds whole. So an attack by another of the molecules, on another bond or on a capping group may be faster. It also left out structures with a further bridge to a metal, which can be much lower. Most of that search ran on a quicker network that we taught to copy the potential, which then refined the lowest. A second search tried more of the waters on each metal, and other ways of sharing them and their protons, at the minima and saddles of the likelier paths, and a third did so again at those that then seemed to decide the barrier. DFT converged those that seemed clearly lower, and ωB97M-V chose among them. B3LYP-D4 binds each of a metal's ligands about 10 kJ/mol more weakly than ωB97M-V. That, and its liking for H₃O⁺, were then allowed for in choosing those forms, the paths and the side wells. All structures are closed shells, so no path by way of radicals, or of the solid's own electrons and holes, was searched.", "structures_and_vibrations": "B3LYP-D4 in PySCF, in a C-PCM continuum of water with SMD's radii (but at least 2 Å for metals), then converged the lowest candidates, followed each saddle downhill to both its ends by relaxations in short steps, and gave the vibrations, by differences of its forces. Its basis is def2-SVP on H to F, and def2-TZVP on heavier atoms without the main groups' f functions, with diffuse functions on N, chalcogens and halogens. Every structure, vibration and energy here is from DFT or beyond. ", "energies": "Final energies are single points by PySCF, in the def2-TZVPD basis with density fitting, in SMD's continuum of water at 25 °C, with SMD18's radii for Br and I and at least 2 Å for each metal. Elements past Kr have def2's scalar-relativistic core potentials, and there is no other relativity, no spin–orbit coupling and no counterpoise correction. The second continuum is C-PCM, with 1.2 times the van der Waals radii (1.32 Å for H, and at least 2.4 Å for metals) and no surface tensions. The values in a vacuum are on the same structures. There most ions with two or more negative charges don't bind their last electrons, which only the basis holds in. CCSD(T) is a composite estimate of its basis limit in a vacuum, with ωB97M-V's solvation energy added: Hartree–Fock in quadruple zeta, MP2's correlation extrapolated from triple and quadruple zeta (both by PySCF), and Psi4's DLPNO-CCSD(T) less its local MP2 in triple zeta, with its normal cut-offs, but for a tight one on pairs and looser ones on triples. The bases are jun-cc-pV(n+d)Z for H, B to F and Al to Cl, cc-pwCVnZ for the d block, and aug-cc-pwCVnZ less its highest diffuse shell for the heavier p block, with core potentials from Cu on. The d block's outer cores and the heavier p block's d shells are correlated, and other cores are frozen. On 14 small reactions of ours, the local approximation was 0.014 eV (0.6% of their mean size) from canonical CCSD(T) on average, and at most 0.04 eV (3%), and bound every complex a little too weakly.", "charges_and_bond_orders": "Charges, Wiberg's bond orders (both in intrinsic atomic orbitals) and frontier levels are ωB97M-V's in SMD. Atoms are numbered by their lines in that point's own structure, and angles are in degrees.", "free_energies": "A free energy adds to each method's energy the zero-point and thermal terms of a rigid rotor and harmonic oscillator, with Grimme's free-rotor entropy for soft modes, at 1 mol/L. Each state is the lowest arrangement that was found for it, with no symmetry number or entropy of conformers, so values are for one bond. Changes of conformer and of hydrogen bonds, the moves of protons away from an intermediate's centre or within the reactants' and products' complexes, and a metal's uptake of water are all taken to be fast.", "barriers_and_rates": "The barrier is the largest rise in free energy along the path, from the separate reactants, their complex, or any intermediate that is reached before that rise's top. B3LYP-D4, with estimated thermal terms, judges which minima off the path are so reached. But where such a minimum seemed deep enough to raise the barrier, and its way in lay within about 30 kJ/mol of that top, ωB97M-V at 25 °C settles it for all methods. Every method's barrier is along the path that is lowest by ωB97M-V, which needn't be its own lowest. Rates are Eyring's, with no tunnelling or recrossing. The continuum is that of pure water at 25 °C at every temperature, which is a rough stand-in for a hot or concentrated bath, and its own entropy is counted in the energy. Bringing molecules together costs a gas's entropy here, so a barrier from the separate reactants probably grows too fast with temperature, by roughly 15 kJ/mol in 100 K, and these rates give no reliable activation energy."}, "known_errors": "These calculations missed their check against measurements, in every method. On 31 measured rates of molecules in water, ωB97M-V's barriers are 13 kJ/mol (17%) off on average, which is over a hundredfold in rate. It orders 49 of 53 clearly different pairs of molecules' rates rightly, but its differences are about as far off as the measured ones are large. Against 19 etch rates of Si, Ge and their compounds, each taken as one site's barrier, it's 27 kJ/mol (30%) off, and orders only 16 of 21 clear pairs rightly, so it doesn't predict selectivities. Its 22 activation energies are 30 kJ/mol (51%) too low on average. No molecule tested an oxidation, fluoride's attack on Si, or any bond of Si or Ge but Si–O, and nothing tested HfO₂, ZrO₂, a low-k film or any III–V compound but AlN. For metals, ωB97M-V's barriers are 15 kJ/mol (29%) too low on average for eight exchanges on dissolved Al and Ga. Against nine etch rates of metals' oxides they are 44 (54%) too low, and order only 8 of 14 clear pairs rightly. Water's own path also runs in such a bath, so a barrier above water's doesn't mean that this etchant slows the step. In our own tests, three new searches in place of the one, with an earlier and less thorough way of following them up, moved 102 barriers by 4 kJ/mol (6%) on average, 13 of them by over 10, and by at most 26. Converging and vibrating the structures again in a triple-zeta basis on every atom moved 21 smaller cases' barriers by 1.2 kJ/mol (1.4%) on average, and by at most 4. The forces leave out the grid's response. Adding it, on a finer grid, moved 34 structures' free energies by 0.3 kJ/mol on average (0.4% of a typical barrier), and by at most 3.", "separate_reactants": {"about": "The zero of every level is the cluster alone at 1 mol/L, and the etchant together with its waters at 1 mol/L, each in the continuum. Its metal has taken up no more water there, so the other levels include any that it then binds. The etchant's waters are arranged as in a further search, for forms with fewer hydrogen bonds, whose softer vibrations lower the free energy. ", "cluster": {"centre": "Zr6", "centre's_charge": 1.84, "centre's_neighbours": [{"atoms": "Zr6–O5", "group": "O(Zr), which leaves", "length_ang": 1.965, "bond_order": 0.93, "charge": -0.84, "hydrogen_bonds_accepted": 0}, {"atoms": "Zr6–O7", "group": "OH", "length_ang": 2.01, "bond_order": 0.8, "charge": -0.86, "hydrogen_bonds_accepted": 1, "angle_from_the_leaving_atom": 103}, {"atoms": "Zr6–O8", "group": "OH", "length_ang": 1.994, "bond_order": 0.86, "charge": -0.87, "hydrogen_bonds_accepted": 0, "angle_from_the_leaving_atom": 111}, {"atoms": "Zr6–O9", "group": "OH", "length_ang": 1.986, "bond_order": 0.89, "charge": -0.86, "hydrogen_bonds_accepted": 0, "angle_from_the_leaving_atom": 114}], "highest_filled_eV": -10.892, "lowest_empty_eV": 0.507}, "etchant_with_its_waters": {"molecules": "H₃O⁺ + 6 H₂O", "highest_filled_eV": -11.662, "imaginary_modes_counted_as_real_per_cm": ["61i", "9i"]}}, "mechanism": "hydrolysis, in which the metal's uptake of water isn't counted as a step of its own", "lowest_path_found": [{"point": "the reactants' complex", "molecules": "Zr₂H₁₅O₁₁⁺ + 3 H₂O", "free_energy_at_25_C_kJ_per_mol": {"ωB97M-V": -134.3, "PBE0-D3(BJ)": -103.8, "r²SCAN-D4": -125.1, "LC-ωPBE-D3(BJ)": -128.1, "ωB97M-V in C-PCM": -178.6}, "energy_without_thermal_terms_by_ωB97M-V_kJ_per_mol": -235.7, "centre": "Zr6", "centre's_charge": 1.75, "centre's_neighbours": [{"atoms": "Zr6–O5", "group": "OH(Zr), which leaves", "length_ang": 2.163, "bond_order": 0.46, "charge": -0.81, "hydrogen_bonds_accepted": 0}, {"atoms": "Zr6–O7", "group": "OH₂", "length_ang": 2.274, "bond_order": 0.35, "charge": -0.74, "hydrogen_bonds_accepted": 0, "angle_from_the_leaving_atom": 84}, {"atoms": "Zr6–O8", "group": "OH", "length_ang": 1.973, "bond_order": 0.96, "charge": -0.81, "hydrogen_bonds_accepted": 0, "angle_from_the_leaving_atom": 161}, {"atoms": "Zr6–O9", "group": "OH", "length_ang": 2.041, "bond_order": 0.75, "charge": -0.84, "hydrogen_bonds_accepted": 1, "angle_from_the_leaving_atom": 84}, {"atoms": "Zr6–O11", "group": "OH", "length_ang": 2.044, "bond_order": 0.73, "charge": -0.83, "hydrogen_bonds_accepted": 1, "angle_from_the_leaving_atom": 94}, {"atoms": "Zr6–O13", "group": "OH₂", "length_ang": 2.291, "bond_order": 0.33, "charge": -0.71, "hydrogen_bonds_accepted": 0, "angle_from_the_leaving_atom": 77}]}, {"point": "saddle 1", "what": "Between the two ends of its descents, Zr6–O13 forms and Zr6–O5 breaks.", "unstable_mode_per_cm": "75i", "that_mode_mostly_changes": ["O5–Zr6"], "free_energy_at_25_C_kJ_per_mol": {"ωB97M-V": -71.1, "PBE0-D3(BJ)": -37.6, "r²SCAN-D4": -65.6, "LC-ωPBE-D3(BJ)": -62.5, "ωB97M-V in C-PCM": -107.1}, "energy_without_thermal_terms_by_ωB97M-V_kJ_per_mol": -174.1, "centre": "Zr6", "centre's_charge": 1.74, "centre's_neighbours": [{"atoms": "Zr6–O5", "group": "OH(Zr), which leaves", "length_ang": 2.974, "bond_order": 0.09, "charge": -0.82, "hydrogen_bonds_accepted": 1}, {"atoms": "Zr6–O7", "group": "OH", "length_ang": 2.022, "bond_order": 0.81, "charge": -0.88, "hydrogen_bonds_accepted": 0, "angle_from_the_leaving_atom": 80}, {"atoms": "Zr6–O8", "group": "OH", "length_ang": 2.058, "bond_order": 0.7, "charge": -0.82, "hydrogen_bonds_accepted": 1, "angle_from_the_leaving_atom": 70}, {"atoms": "Zr6–O9", "group": "OH", "length_ang": 2.002, "bond_order": 0.89, "charge": -0.84, "hydrogen_bonds_accepted": 0, "angle_from_the_leaving_atom": 157}, {"atoms": "Zr6–O11", "group": "OH", "length_ang": 2.132, "bond_order": 0.53, "charge": -0.84, "hydrogen_bonds_accepted": 2, "angle_from_the_leaving_atom": 84}, {"atoms": "Zr6–O13", "group": "OH₂", "length_ang": 2.364, "bond_order": 0.29, "charge": -0.74, "hydrogen_bonds_accepted": 0, "angle_from_the_leaving_atom": 56}, {"atoms": "Zr6–O14", "group": "OH₂", "length_ang": 2.359, "bond_order": 0.28, "charge": -0.7, "hydrogen_bonds_accepted": 0, "angle_from_the_leaving_atom": 126}]}, {"point": "the products' complex", "molecules": "ZrH₈O₆ + ZrH₉O₆⁺ + 2 H₂O", "free_energy_at_25_C_kJ_per_mol": {"ωB97M-V": -103.7, "PBE0-D3(BJ)": -72.1, "r²SCAN-D4": -94.1, "LC-ωPBE-D3(BJ)": -95.1, "ωB97M-V in C-PCM": -145.5}, "energy_without_thermal_terms_by_ωB97M-V_kJ_per_mol": -199.3, "centre": "Zr6", "centre's_charge": 1.73, "centre's_neighbours": [{"atoms": "Zr6–O5", "group": "OH(Zr), which leaves", "length_ang": 3.955, "bond_order": 0, "charge": -0.82, "hydrogen_bonds_accepted": 2}, {"atoms": "Zr6–O7", "group": "OH₂", "length_ang": 2.26, "bond_order": 0.36, "charge": -0.73, "hydrogen_bonds_accepted": 0}, {"atoms": "Zr6–O8", "group": "OH₂", "length_ang": 2.318, "bond_order": 0.32, "charge": -0.74, "hydrogen_bonds_accepted": 0}, {"atoms": "Zr6–O9", "group": "OH", "length_ang": 2.01, "bond_order": 0.84, "charge": -0.87, "hydrogen_bonds_accepted": 0}, {"atoms": "Zr6–O11", "group": "OH", "length_ang": 1.994, "bond_order": 0.88, "charge": -0.85, "hydrogen_bonds_accepted": 0}, {"atoms": "Zr6–O13", "group": "OH", "length_ang": 1.99, "bond_order": 0.9, "charge": -0.84, "hydrogen_bonds_accepted": 0}, {"atoms": "Zr6–O15", "group": "OH₂", "length_ang": 2.283, "bond_order": 0.34, "charge": -0.74, "hydrogen_bonds_accepted": 0}]}], "barrier": {"at_25_C_kJ_per_mol": {"ωB97M-V": 63.2, "PBE0-D3(BJ)": 66.2, "r²SCAN-D4": 59.5, "LC-ωPBE-D3(BJ)": 65.6, "ωB97M-V in C-PCM": 71.5}, "range_over_the_methods_kJ_per_mol": 12.0, "that_range_as_percent_of_ωB97M-V's_barrier": 19, "by_ωB97M-V_it_runs": "from the reactants' complex to saddle 1", "its_parts_by_ωB97M-V_kJ_per_mol": {"energy_in_a_vacuum": 105.0, "the_continuum": -43.5, "zero_point_energy": -0.1, "thermal_enthalpy": -1.7, "minus_T_times_entropy": 3.4}, "the_same_rise_by_the_structures'_B3LYP-D4_kJ_per_mol": 72.0}, "rates": [{"celsius": 25, "barrier_by_ωB97M-V_kJ_per_mol": 63.2, "log10_of_the_rate_per_second_with_1_mol_per_L_of_etchant": {"ωB97M-V": 1.7, "PBE0-D3(BJ)": 1.2, "r²SCAN-D4": 2.4, "LC-ωPBE-D3(BJ)": 1.3, "ωB97M-V in C-PCM": 0.3}}, {"celsius": 80, "barrier_by_ωB97M-V_kJ_per_mol": 63.7, "log10_of_the_rate_per_second_with_1_mol_per_L_of_etchant": {"ωB97M-V": 3.4, "PBE0-D3(BJ)": 3.0, "r²SCAN-D4": 4.0, "LC-ωPBE-D3(BJ)": 3.1, "ωB97M-V in C-PCM": 2.2}}, {"celsius": 160, "barrier_by_ωB97M-V_kJ_per_mol": 64.5, "log10_of_the_rate_per_second_with_1_mol_per_L_of_etchant": {"ωB97M-V": 5.2, "PBE0-D3(BJ)": 4.8, "r²SCAN-D4": 5.6, "LC-ωPBE-D3(BJ)": 4.9, "ωB97M-V in C-PCM": 4.2}}], "net_reaction": {"about": "That bond's reaction with the neutral reagent, between separate molecules in the continuum with no explicit water, each at 1 mol/L but for water, which is pure. Against eight measured equilibria, ωB97M-V's net reactions are 28 kJ/mol (109%) too favourable for the four in which HF replaces a borate's OH, and 6 (47%) off on average for the rest.", "smiles": "O + [OH][Zr]([OH])([OH])[O][Zr]([OH])([OH])[OH] >> [OH][Zr]([OH])([OH])[OH] + [OH][Zr]([OH])([OH])[OH]", "free_energy_at_25_C_kJ_per_mol": {"ωB97M-V": 3.5, "PBE0-D3(BJ)": 7.0, "r²SCAN-D4": 6.9, "LC-ωPBE-D3(BJ)": 4.0, "CCSD(T)": 14.0, "ωB97M-V in C-PCM": -0.5}, "energy_without_thermal_terms_by_ωB97M-V_kJ_per_mol": 39.0}, "starts_in_the_search": 12189, "series": ["M(OH)₃–OM(OH)₃, in which what changes is the element M", "Zr(OH)₃–OZr(OH)₃ with each etchant"], "structures_ang": {"the separate cluster": ["O -2.193 0.197 0.410", "Zr -0.830 1.626 0.613", "O -0.705 2.315 2.484", "O -1.152 3.175 -0.607", "O 0.803 0.642 0.095", "Zr 1.154 -1.198 -0.498", "O -0.678 -2.026 -0.481", "O 2.355 -2.143 0.782", "O 2.017 -1.304 -2.283", "H -1.859 -0.671 0.086", "H -0.730 1.782 3.292", "H -1.416 3.128 -1.537", "H -1.011 -2.685 -1.108", "H 2.250 -2.194 1.743", "H 1.997 -0.644 -2.992"], "the reactants' complex": ["O -2.518 0.464 1.238", "Zr -1.922 0.447 -0.713", "O -0.823 0.258 -2.736", "O -3.667 0.788 -1.578", "O -0.202 -0.603 0.047", "Zr 1.917 -0.269 -0.226", "O 1.391 1.887 0.271", "O 3.832 -0.002 0.168", "O 1.943 -2.260 -0.674", "O -0.575 0.414 3.071", "O 1.726 0.400 -2.148", "O -2.376 -1.735 -1.203", "O 1.712 -0.526 2.041", "O -1.028 2.275 -0.749", "O -0.315 -3.307 -1.714", "O 0.964 2.683 2.811", "H -0.165 -3.403 -2.666", "H -0.990 -0.561 -3.228", "H -4.438 0.361 -1.972", "H 0.504 2.128 -0.129", "H 4.530 0.018 0.834", "H 2.754 -2.781 -0.758", "H -1.343 0.421 2.428", "H 1.715 2.622 3.420", "H -0.920 0.073 3.910", "H 0.177 0.309 -2.600", "H 2.064 1.263 -2.428", "H -3.086 -1.937 -1.831", "H -1.602 -2.344 -1.419", "H 0.854 -0.233 2.461", "H 2.429 -0.193 2.601", "H -0.978 2.814 -1.553", "H 1.334 2.175 1.222", "H 0.538 -2.937 -1.350", "H -3.400 0.747 1.521", "H 0.378 1.925 3.047", "H -0.413 -1.379 0.585"], "saddle 1": ["O -0.382 1.636 0.531", "Zr 1.877 1.339 0.558", "O 3.792 0.849 0.625", "O 2.036 3.279 0.174", "O 1.487 0.501 -1.284", "Zr -0.640 -1.515 -1.791", "O 0.483 -1.755 -3.455", "O 0.711 -2.233 -0.415", "O -1.508 -3.319 -1.771", "O -1.345 -0.861 2.383", "O -1.673 -0.475 -0.244", "O 1.226 -0.584 1.481", "O -0.678 0.698 -2.618", "O -2.605 -1.156 -3.046", "O -0.572 1.230 3.980", "O 1.670 1.862 2.761", "H -0.443 0.900 4.883", "H 4.345 0.059 0.682", "H 1.523 4.077 0.359", "H 0.823 -1.087 -4.066", "H 0.616 -3.141 -0.094", "H -2.164 -3.656 -2.397", "H -1.591 -1.750 2.679", "H 0.827 1.619 3.258", "H -1.582 -0.802 1.414", "H -0.702 2.413 0.048", "H -2.559 -0.158 -0.473", "H 1.086 -1.281 0.747", "H 0.383 -0.633 1.995", "H -0.574 0.769 -3.580", "H 0.216 0.920 -2.223", "H -2.922 -0.242 -3.141", "H -3.389 -1.692 -2.845", "H -0.938 0.467 3.472", "H -0.923 0.838 0.204", "H 1.875 2.782 2.993", "H 2.214 0.101 -1.784"], "the products' complex": ["O -0.725 -2.848 0.985", "Zr -0.771 -0.692 1.880", "O -0.547 -1.676 3.602", "O -1.621 -0.388 0.042", "O 1.229 -0.509 1.360", "Zr 1.628 1.176 -2.195", "O 1.430 -0.867 -1.249", "O 1.980 1.700 0.036", "O 1.493 3.150 -2.552", "O -0.265 3.087 0.713", "O 0.957 0.357 -3.884", "O -3.008 -1.213 2.334", "O 3.593 0.986 -2.444", "O -1.011 1.229 2.506", "O -0.519 1.434 -1.460", "O -0.410 -2.808 -1.742", "H -0.582 2.187 -0.827", "H -0.951 -2.461 3.994", "H -2.216 -0.985 -0.430", "H -1.230 -2.552 -2.195", "H 1.799 0.927 0.640", "H 0.697 3.698 -2.547", "H 1.910 -0.952 1.888", "H 0.760 -1.525 -1.552", "H -0.590 2.483 1.438", "H 1.382 -0.868 -0.250", "H 0.070 0.219 -4.243", "H -3.701 -0.738 1.847", "H -3.304 -1.261 3.258", "H -0.160 -3.520 1.396", "H 4.387 1.197 -1.936", "H -0.920 1.511 3.427", "H -0.474 3.993 0.983", "H -0.939 0.671 -0.949", "H -0.602 -2.923 0.006", "H -0.094 -3.598 -2.210", "H 1.324 2.380 0.327"]}, "run_times": ["search by a learned potential (OrbMol-v2) plus a model of solvation (37 atoms): 1,120 s on 32 vCPUs (AMD EPYC).", "convergence of saddles, with the descents to their ends, by B3LYP-D4 in C-PCM water, in PySCF, 2 runs (37 atoms): 1,716 to 1,862 s each on 16 vCPUs (AMD EPYC, Intel Xeon).", "relaxation of the lowest candidates by B3LYP-D4 in C-PCM water, in PySCF, 3 runs (37 atoms): 996 to 1,413 s each on 16 vCPUs (AMD EPYC, Intel Xeon).", "search by a learned potential (OrbMol-v2) plus a model of solvation, 5 runs (15 to 37 atoms): 187 to 1,253 s each on 16 vCPUs (AMD EPYC, Intel Xeon).", "vibrations by B3LYP-D4 in C-PCM water, in PySCF, 6 runs (37 atoms): 976 to 1,629 s each on 32 vCPUs (AMD EPYC, Intel Xeon).", "def2-TZVPD single points in PySCF, in four functionals in SMD water, and in ωB97M-V also in C-PCM and a vacuum, 5 runs (37 atoms): 1,834 to 2,415 s each on 8 vCPUs (AMD EPYC, Intel Xeon).", "relaxation of the lowest candidates by B3LYP-D4 in C-PCM water, in PySCF (15 atoms): 233 s on 8 vCPUs (AMD EPYC).", "vibrations by B3LYP-D4 in C-PCM water, in PySCF, 2 runs (15 to 22 atoms): 265 to 340 s each on 16 vCPUs (AMD EPYC).", "relaxation of the lowest candidates by B3LYP-D4 in C-PCM water, in PySCF, 3 runs (3 to 22 atoms): 17 to 239 s each on 4 vCPUs (AMD EPYC).", "search by a learned potential (OrbMol-v2) plus a model of solvation, 2 runs (3 to 9 atoms): 10 to 228 s each on 4 vCPUs (AMD EPYC).", "vibrations by B3LYP-D4 in C-PCM water, in PySCF, 2 runs (3 to 9 atoms): 7 to 128 s each on 4 vCPUs (AMD EPYC).", "def2-TZVPD single points in PySCF, in four functionals in SMD water, and in ωB97M-V also in C-PCM and a vacuum, 4 runs (3 to 22 atoms): 18 to 511 s each on 4 vCPUs (AMD EPYC, Intel Xeon)."]}